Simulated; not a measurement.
{"film": "amorphous In–Ga–Zn oxide (In:Ga:Zn = 2:1:1)", "defect": "an oxygen vacancy", "method": "Plane-wave PAW DFT in VASP 6.6.1, with the potentials In_d, Ga_d_GW, Zn, O and H, at 450 eV, in a periodic amorphous cell of about 72 metal atoms, made self-consistent at the one k-point (¼, ¼, ¼). Each run begins with a rough one in PBEsol, which in a charged cell gives a BRMIX warning, as it starts from neutral atoms. Every run is a single point at a structure that r²SCAN relaxed in our DFT code, in a cell that a learned potential had quenched. A defect's structure is a minimum from a search about one site. It needn't be the lowest there, nor its charge the stable one. The cell has one defect for about 100 O, and a uniform background cancels any charge. Its O are matched to the perfect film's by the least movement, which also names any vacant site, and a distance from the defect is from the nearest of that site and its H. The O K edge is the absorption of X-rays by one O's 1s electron, in the dipole approximation, as the mean of three polarisations. The cell is made self-consistent, without spin, with a whole 1s electron or half of one taken from that O and from the cell, in the meta-GGA r²SCAN or LAK. With that density held, the empty levels are found at four special k-points. A line's energy is its level, plus the cost in total energy of the whole hole in the same functional, plus one constant for each method, which puts crystalline ZnO's highest peak at 537.6 eV, the median of seven published spectra, which span 1.1 eV. Lines are Gaussians, 1 eV wide at half height, and there are no vibrations or excitations of a second electron. Everything is for 528 to 548 eV. The edge is where the cross-section first reaches 0.25 Mb, the mean energy is weighted by it, and a peak is a maximum that stands out by 3% of the highest. An initial-state shift is the depth of r²SCAN's 1s level with no hole, less the mean in the perfect cell. For that, the levels of the half of the atoms that lie furthest from the defect are aligned with the perfect cell's. The O is the hydroxyl's, or at a vacancy the one within 4 Å whose level the vacancy changes most, up or down. It's compared with the O at the same site of the perfect film. A film's spectrum would be the mean over all its O. In, Ga and Zn count as bonded to O within 2.65, 2.35 and 2.5 Å, and to H within 2.45, 2.2 and 2.25, and H to O within 1.3.", "film's_making": "The film is modelled by 8 cubic, periodic and stoichiometric cells of 171 atoms, with no surface and no hydrogen of their own. A learned potential cooled each from a melt, at 10 K/ps from 1,900 to 700 K, at no pressure. r²SCAN relaxed the cells to zero pressure, though a cube keeps a shear stress of about 1 GPa, and aged them: it put a vacancy (neutral, and +2) or a proton at each O, or a hydride beside each metal atom, relaxed, undid that and relaxed again, and kept any form that was over 0.04 eV lower with no O–O or metal–metal bond. A wider search can still find lower ones. A sputtered or ALD film isn't made so, and its structure may differ.", "known_errors": "At three sites in r²SCAN with a whole hole, a 3×3×3 mesh in place of the four k-points changed the cross-section by 1% on average, and moved the edge and peaks by at most 0.1 eV, though a faint peak can come or go. No larger cell was tried, and no second code has repeated a spectrum.", "lab_check": "Six measured peaks of crystalline β-Ga₂O₃, In₂O₃ and Mg(OH)₂ were compared with our nearest ones. On the scale that we had fixed beforehand, from the highest peaks of ZnO and MgO, r²SCAN's with a whole hole were 1.0 eV off on average, or 30% of the peaks' spacing, which misses our bar of 15%. That matched different peaks of MgO, so after seeing the spectra we set the scale here on ZnO alone. On it the miss is 0.5 eV (15%) with a whole hole in either functional, which is no fresh test. Half a hole does as well on the oxides, but gives no separate first peak in the hydroxide. The heights weren't checked, and we found no measured spectrum of a film like these or of a defect.", "series": "O K edges: oxygen vacancies in amorphous In–Ga–Zn oxide (In:Ga:Zn = 2:1:1)", "cell": {"name": "cell 7, site 90", "atoms_with_no_defect": "In36 Ga18 Zn18 O99", "side_Å": 13.11, "film's_density_g/cm³": 6.1}, "charge": "0", "metals_about_the_vacant_site_in_the_perfect_film": "InGa2", "atoms_within_4_Å_of_the_defect_or_described_below,_by_their_numbers_in_this_cell,_xyz_in_Å": "the vacant site: 0.00 0.00 0.00; In 9: 1.10 1.00 -0.13; Ga 39: -1.02 0.14 1.31; O 138: -2.62 -0.47 0.37; O 152: -1.21 2.26 -0.83; O 156: 1.39 -2.33 0.50; Ga 40: 0.88 -2.35 -1.27; O 98: 1.15 -0.94 -2.41; O 162: -0.61 -1.13 2.54; O 73: -1.64 1.82 1.95; Zn 62: -2.84 1.26 -0.81; O 108: 2.96 0.89 0.94; Zn 60: -2.48 -1.57 -1.43; O 96: -0.88 -2.74 -1.58; O 72: 2.61 1.36 -1.69; O 74: -2.53 0.09 -2.28; O 163: 1.06 3.24 0.59; Zn 56: 0.21 -2.87 2.20; In 16: -1.04 3.61 0.87", "O": "atom 72", "is": "the most changed O within 4 Å", "neighbours_(and_how_many_O_each_metal_has)": "Zn at 2.05 Å (4 O), In at 2.15 Å (6 O), In at 2.17 Å (6 O), In at 2.20 Å (3 O)", "from_the_defect_Å": 3.39, "in_the_perfect_film": "In at 2.10 Å (6 O), Zn at 2.11 Å (4 O), In at 2.13 Å (6 O), In at 2.15 Å (5 O)", "moved_from_there_Å": 0.38, "initial-state_shift_in_r²SCAN_eV": 0.0, "of_which_the_change_from_the_perfect_film_eV": 0.34, "absorption_in_the_perfect_film": {"cross-section_in_Mb_at_every_0.5_eV_from_528_eV": {"r²SCAN, whole hole": "0.00 0.00 0.00 0.00 0.01 0.04 0.10 0.23 0.39 0.53 0.63 0.76 0.87 0.81 0.66 0.56 0.58 0.71 0.83 0.86 0.90 0.90 0.79 0.70 0.66 0.61 0.55 0.48 0.42 0.37 0.34 0.33 0.34 0.35 0.32 0.28 0.26 0.26 0.28 0.30 0.31", "r²SCAN, half a hole": "0.00 0.00 0.00 0.01 0.03 0.08 0.16 0.29 0.42 0.52 0.60 0.75 0.89 0.87 0.70 0.58 0.65 0.79 0.86 0.93 1.04 1.05 0.98 0.95 0.91 0.84 0.73 0.62 0.54 0.47 0.42 0.42 0.44 0.42 0.36 0.31 0.30 0.32 0.33 0.34 0.36", "LAK, whole hole": "0.00 0.00 0.00 0.00 0.01 0.05 0.11 0.24 0.39 0.50 0.60 0.73 0.83 0.78 0.65 0.56 0.58 0.71 0.83 0.84 0.86 0.86 0.75 0.66 0.63 0.58 0.52 0.45 0.41 0.37 0.34 0.32 0.34 0.35 0.32 0.27 0.25 0.26 0.28 0.30 0.31"}, "peaks_in_eV_(and_Mb)": {"r²SCAN, whole hole": "534.1 (0.87), 538.2 (0.91)", "r²SCAN, half a hole": "534.2 (0.91), 538.3 (1.06)", "LAK, whole hole": "534.0 (0.83), 538.2 (0.87)"}, "edge_eV": {"r²SCAN, whole hole": 531.57, "r²SCAN, half a hole": 531.36, "LAK, whole hole": 531.55}, "mean_energy_eV": {"r²SCAN, whole hole": 538.42, "r²SCAN, half a hole": 538.65, "LAK, whole hole": 538.42}}, "absorption_with_the_defect": {"cross-section_in_Mb_at_every_0.5_eV_from_528_eV": {"r²SCAN, whole hole": "0.00 0.00 0.00 0.00 0.00 0.02 0.06 0.22 0.52 0.71 0.80 0.89 0.89 0.77 0.65 0.61 0.67 0.78 0.86 0.85 0.76 0.67 0.60 0.58 0.54 0.53 0.56 0.55 0.45 0.35 0.29 0.27 0.28 0.29 0.30 0.32 0.33 0.33 0.31 0.29 0.29", "r²SCAN, half a hole": "0.00 0.00 0.00 0.01 0.02 0.05 0.13 0.34 0.56 0.66 0.74 0.91 0.99 0.87 0.71 0.69 0.77 0.88 0.99 1.01 0.91 0.81 0.80 0.77 0.70 0.73 0.78 0.68 0.52 0.40 0.34 0.34 0.35 0.35 0.36 0.38 0.38 0.37 0.33 0.32 0.33", "LAK, whole hole": "0.00 0.00 0.00 0.00 0.00 0.02 0.07 0.25 0.54 0.68 0.76 0.85 0.87 0.75 0.64 0.62 0.67 0.76 0.84 0.83 0.73 0.63 0.57 0.54 0.51 0.50 0.54 0.53 0.44 0.35 0.29 0.27 0.27 0.28 0.29 0.31 0.33 0.33 0.31 0.29 0.28"}, "peaks_in_eV_(and_Mb)": {"r²SCAN, whole hole": "533.8 (0.91), 537.2 (0.87), 541.1 (0.57), 546.4 (0.33)", "r²SCAN, half a hole": "533.9 (1.00), 537.3 (1.02), 540.9 (0.78), 545.9 (0.39)", "LAK, whole hole": "533.8 (0.88), 537.2 (0.85), 541.2 (0.54), 546.4 (0.33)"}, "edge_eV": {"r²SCAN, whole hole": 531.56, "r²SCAN, half a hole": 531.31, "LAK, whole hole": 531.5}, "mean_energy_eV": {"r²SCAN, whole hole": 538.23, "r²SCAN, half a hole": 538.36, "LAK, whole hole": 538.22}}, "change_from_the_perfect_film_eV": {"edge": {"r²SCAN, whole hole": -0.01, "r²SCAN, half a hole": -0.06, "LAK, whole hole": -0.05}, "mean energy": {"r²SCAN, whole hole": -0.19, "r²SCAN, half a hole": -0.28, "LAK, whole hole": -0.2}}, "run_times": ["r²SCAN ground state, with core levels and field gradients, in VASP, 2 runs (170 to 171 atoms): 601 to 644 s each on 16 vCPUs (Intel Xeon).", "r²SCAN single point with a core hole, and its absorption at that density, in VASP, 2 runs (170 to 171 atoms): 1,481 to 4,814 s each on 16 vCPUs (AMD EPYC, Intel Xeon).", "r²SCAN single point with half a core hole, and its absorption at that density, in VASP, 2 runs (170 to 171 atoms): 1,869 to 2,856 s each on 16 vCPUs (AMD EPYC).", "LAK single point with a core hole, and its absorption at that density, in VASP, 2 runs (170 to 171 atoms): 2,261 to 2,401 s each on 16 vCPUs (Intel Xeon).", "LAK ground state, with core levels and field gradients, in VASP, 2 runs (170 to 171 atoms): 830 to 879 s each on 16 vCPUs (AMD EPYC)."]}